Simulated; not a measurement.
{"formula": "CaCu4S3", "space_group": "Cmcm", "property": "electric field gradients and quadrupole couplings", "method": {"name": "r²SCAN", "program": "dft", "known_error": "In our tests on 74 crystals, 83 quadrupole couplings of various elements lay typically 10% from the measured ones, and within 25% four times in five, though small ones can be far off."}, "notes": ["The gradients are for atoms at rest. Vzz is the tensor's principal value of largest size. A coupling is the size of eQVzz/h, for the isotope's tabulated quadrupole moment Q (Stone, IAEA, INDC(NDS)-0833, 2021). A site's number counts its element's sites in the structure's order.", "The remaining notes are on the crystal's structure and ground state.", "r²SCAN puts Cu's and Ag's filled d levels too high, so such a compound's gap is typically 0.6 to 1.1 eV too narrow, and can close."], "caution": "Some of these results are doubtful; see the notes after them.", "structure": {"cell": {"a": 3.815, "b": 13.619, "c": 10.069}, "sites": [["Ca", "4c", 0, 0.2479, 0.25], ["Cu", "8f", 0, 0.099, 0.5158], ["Cu", "8f", 0, 0.4955, 0.1271], ["S", "4c", 0, 0.9187, 0.25], ["S", "8f", 0, 0.3442, 0.5715]], "relaxed_in": "r²SCAN", "starting_structure": "a guess, made by putting other elements into another crystal's structure, and relaxing or resizing it with learned potentials"}, "values": {"sites": {"Ca": {"Vzz_1e21_V_per_m2": -1.49, "asymmetry": 0.35, "isotope": "43Ca", "quadrupole_coupling_size_MHz": 1.47, "highest_NQR_line_MHz": 0.31}, "Cu1": {"Vzz_1e21_V_per_m2": 5.51, "asymmetry": 0.81, "Vzz_axis": "at 78° to its shortest bond (to S)", "isotope": "63Cu", "quadrupole_coupling_size_MHz": 29.3, "highest_NQR_line_MHz": 16.2}, "Cu2": {"Vzz_1e21_V_per_m2": -3.42, "asymmetry": 0.74, "Vzz_axis": "towards a neighbouring S", "isotope": "63Cu", "quadrupole_coupling_size_MHz": 18.2, "highest_NQR_line_MHz": 9.91}, "S1": {"Vzz_1e21_V_per_m2": -6.29, "asymmetry": 0.65, "isotope": "33S", "quadrupole_coupling_size_MHz": 10.6, "highest_NQR_line_MHz": 5.64}, "S2": {"Vzz_1e21_V_per_m2": 5.78, "asymmetry": 0.97, "isotope": "33S", "quadrupole_coupling_size_MHz": 9.7, "highest_NQR_line_MHz": 5.56}}}, "ground_state": {"method": "r²SCAN", "program": "dft", "energy_above_hull_meV_per_atom": 82, "magnetic_order": "none"}, "notes_on_the_results": {"notes": ["By Löwdin's projections, Cu1's d orbitals hold 9.79 electrons, and dxy + dx²−y² − (dxz + dyz)/2 − dz² is −0.03, with z along the axis of Vzz; Cu2's d orbitals hold 9.81 electrons, and dxy + dx²−y² − (dxz + dyz)/2 − dz² is +0.02, with z along the axis of Vzz. These counts move charge from anions to cations, so they compare only between sites with like neighbours, and to about 0.03 electron. A positive imbalance makes Vzz more positive, but uneven p orbitals, which aren't counted, often outweigh it.", "Where the asymmetry is near 1, Vzz's sign and axis say little."]}, "run_times": {"this_property": ["r²SCAN single point with electric field gradients (16 atoms, 160 k-points): 39 s on 4 vCPUs (Intel Xeon).", "r²SCAN single point (16 atoms, 160 k-points): 64 s on 4 vCPUs (Intel Xeon).", "Together these used 6.9 vCPU-minutes."]}}